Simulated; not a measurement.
{"formula": "K3Mn2I8", "space_group": "R-3m", "property": "plasma frequency and Fermi velocity", "method": {"name": "r²SCAN+U+rVV10 (U = 1.7 eV on Mn)", "program": "The DFT code and BoltzTraP2 26.3.1", "known_error": "In our tests on 28 metals, its plasma frequencies missed the measured ones by 13% in the median and were mostly too high, most of all in the magnets Fe and FeSn, at 1.7 and 2.6 times the measured."}, "notes": ["BoltzTraP2 interpolated the bands from 144 irreducible k-points. The sums over the Fermi surface are at 300 K, without spin–orbit coupling. The plasma frequency is Drude's, unscreened. All electrons are taken to have one mean free path λ, which isn't calculated. Correlations that make electrons heavier are left out.", "These figures depend on the U, and this method can leave a real Mott insulator metallic.", "These are the figures of the magnetic order that is given, and can change much with that order.", "The remaining notes are on the crystal's structure and ground state.", "r²SCAN+U+rVV10 can choose the wrong magnetic order, or give one to a crystal that really has none."], "caution": "Some of these results are doubtful; see the notes after them.", "structure": {"cell": {"a": 8.014, "c": 29.829}, "sites": [["K", "3a", 0, 0, 0], ["K", "6c", 0, 0, 0.2006], ["Mn", "6c", 0, 0, 0.401], ["I", "6c", 0, 0, 0.3124], ["I", "18h", 0.1576, 0.8424, 0.1034]], "relaxed_in": "r²SCAN+U+rVV10 (U = 1.7 eV on Mn)", "starting_structure": "a calculated one from the Alexandria database"}, "values": {"plasma_frequency_eV": 1.16, "rms_fermi_velocity_1e5_m_per_s": 1.88, "resistivity_times_mean_free_path_1e-16_ohm_m2": 77.7, "lowest_plasma_frequency_eV": 0.18, "highest_plasma_frequency_eV": 1.42, "resistivity_times_mean_free_path_along_best_axis_1e-16_ohm_m2": 52.5, "resistivity_times_mean_free_path_along_worst_axis_1e-16_ohm_m2": null, "spin_polarisation_of_current_percent": 100}, "ground_state": {"method": "r²SCAN+U+rVV10", "program": "dft", "energy_above_hull_meV_per_atom": 111, "magnetic_order": "ferromagnetic", "kind_of_order_is_decided_in_this_method": false}, "notes_on_the_results": {"notes": ["The plasma frequency is 1.42 eV in the ab plane and 0.18 along c, with a root mean square of 1.16.", "The resistivity times λ is 52.5 × 10⁻¹⁶ Ω m² in the ab plane and 1800 along c, with a harmonic mean of 77.7. A product of over 999 isn't given as a value, since it is only rough, and the k-mesh's noise can make it far too low.", "The mean plasma frequency is 1.16 eV for the majority spin and 0.00 eV for the minority spin, which add in squares. In these sums the two spins have 0.62 and 0.00 states per eV and atom. With one relaxation time, the current's spin polarisation is 100%, in favour of the majority spin.", "A plasma frequency under 0.2 eV may be mostly the k-mesh's noise.", "The remaining notes are on the crystal's structure and ground state.", "The magnetic order is undecided, since the lowest states are too close to rank with confidence.", "The Mn ions lie on a symmetry axis and, by a rough count from the net moment, may have their d level partly filled. Uniform strains that split it led to no clearly lower state, but no run started from a Jahn–Teller distortion that alternates from ion to ion. So r²SCAN+U+rVV10 could have missed a gap that needs such a distortion, or an order of the orbitals or charges.", "The crystal comes out as a metal with its U, which suits insulators: a U favours moments, and an order of charges or orbitals that would open a gap can be missed.", "Spin–orbit coupling takes the ground state's density of states at the Fermi level from 0.53 to 0.42 per eV per atom."]}, "run_times": {"this_property": ["r²SCAN+U+rVV10 single point with band energies, 5 runs (13 atoms, 196 k-points, spin-polarised): from 41 s (bands at 55 k-points) to 2.3 min (bands at 320 k-points) on 16 vCPUs, summing to 7.0 min.", "BoltzTraP2, band interpolation and Boltzmann transport, 3 runs (13 atoms, 9 bands): from 2 s (28 irreducible k-points) to 2 s (144 irreducible k-points) on 4 vCPUs (Intel Xeon), summing to 6 s.", "Together these used 1.9 vCPU-hours."]}}